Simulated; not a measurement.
{"formula": "Au2HfAl", "space_group": "Fm-3m", "property": "relaxed structure and ground state", "method": {"name": "r²SCAN+D3", "program": "dft", "in_general": "The crystal is relaxed with density functional theory in a plane-wave PAW code, using r²SCAN+D3, with spin. That is r²SCAN, a meta-GGA functional, with the D3(BJ) correction for dispersion forces. DFT starts from a learned potential's guess (PET-MAD or PET-OMat) where that lies near the starting structure, and from the starting structure too where the guess goes far. A few collinear magnetic orders are tried wherever a moment survives, and the relaxation keeps the starting symmetry unless such an order lowers it. All this is at 0 K, for perfectly ordered crystals, without zero-point energy, spin–orbit coupling or a Hubbard U. D3 adds an attraction between pairs of atoms, whose strength goes by their elements and their numbers of neighbours. It is used with Becke–Johnson damping and without its three-body term. D4 has one, but its pair terms differ too, since they depend on charges and have other fitted numbers. In the binding between layers, chains or molecules, that difference outweighed the triples in about half of 38 crystals that we compared. For some elements the pairs' strength can change abruptly with the number of neighbours, which put steps of up to 75 meV per atom in the energies of their measured crystals as we scaled the cells. Such steps turned up with Cr, Mn, Fe, Co, Ni, Ge, Mo, Tc, Ru, Pd, In, Sn, W, Re, Tl and Pb, though seldom with some of them."}, "values": {"volume_Å3_per_atom": 17.49, "density_g_per_cm3": 14.23, "formation_energy_eV_per_atom": -0.528, "band_gap_eV": 0.0, "magnetic_order": "none"}, "structure": {"cell": {"a": 6.541}, "sites": [["Au", "8c", 0.25, 0.25, 0.25], ["Hf", "4a", 0, 0, 0], ["Al", "4b", 0.5, 0.5, 0.5]], "relaxed_in": "r²SCAN+D3", "starting_structure": "a calculated one from the Materials Project", "before_relaxation": {"space_group": "Fm-3m", "cell": {"a": 6.624}, "sites": [["Au", "8c", 0.25, 0.25, 0.25], ["Hf", "4a", 0, 0, 0], ["Al", "4b", 0.5, 0.5, 0.5]]}}, "notes_on_the_results": {"notes": ["Relaxed Au₂HfAl: space group Fm-3m, 4 atoms in the primitive cell, 17.49 Å³ per atom, 14.23 g/cm³", "Neighbours: Au has 4 Hf at 2.83 Å, 4 Al at 2.83 Å and 6 Au at 3.27 Å. Hf has 8 Au at 2.83 Å and 6 Al at 3.27 Å. Al has 8 Au at 2.83 Å and 6 Hf at 3.27 Å.", "Formation energy: −0.528 eV per atom, from fcc Au (space group Fm-3m), hcp Hf (space group P6_3/mmc) and fcc Al (space group Fm-3m).", "Magnetism: no moments. No lower state came from starting with parallel spins.", "Band gap (r²SCAN+D3): none, so it is a metal. The density of states at the Fermi level, averaged over about 0.1 eV, is 0.26 per eV per atom."]}, "run_times": {"this_calculation": ["r²SCAN+D3 single point, 4 runs (4 atoms): from 4 s (5×5×5 k-mesh, spin-polarised) to 7 s (8×8×8 k-mesh, spin-polarised, light settings) on 4 vCPUs (AMD EPYC), summing to 21 s.", "r²SCAN+D3 relaxation, 2 runs (4 atoms): 4 s (8×8×8 k-mesh, 5 steps) and 6 s (15×15×15 k-mesh, 4 steps) on 4 vCPUs (AMD EPYC).", "r²SCAN+D3 single point with band energies (4 atoms, 9×9×9 k-mesh, bands at 108 k-points): 5 s on 4 vCPUs (AMD EPYC).", "s-dftd3, D3 dispersion energies at several volumes (4 atoms): 2 s on 4 vCPUs (AMD EPYC).", "Together these used 2.5 vCPU-minutes."]}}